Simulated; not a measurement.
{"property": "capture of carriers at a defect's level", "host": "monoclinic HfO₂", "formula": "HfO2", "space_group": "P2_1/c", "defect": "Sr on a site of Hf", "symbol": "Sr_Hf", "level": "(0/-1)", "method": "Every value is calculated by DFT, and not measured, in our plane-wave PAW DFT code. Each is under its method's name: the screened hybrid HSE06; DD-r²SCAN, which is r²SCAN with a share of 1/ε∞ = 0.22 of unscreened exact exchange; the middle-range hybrid HISS; or plain r²SCAN, whose gap is too narrow. The cell has 144 sites, on r²SCAN's lattice, with one mean-value k-point and smooth cutoffs centred on 510 eV (HSE06 and HISS) and 540 eV (DD-r²SCAN and r²SCAN). Each charge's start came from a search of many sites, shapes and spins in r²SCAN and HSE06, on an earlier build. HSE06 relaxed those starts. To find two states that a downhill path joins, one charge's structure is then given the other charge and relaxed. Each method relaxed both states at those spins, and followed each along the line through the minima, with closed shells kept unpolarised. Lower electronic states were searched for at both minima's structures, and not at the other points. The points take a looser SCF tolerance than the default, which moved a test's energy by under 0.2 meV. Where the carrier leaves its orbital on the defect, the difference of the two curves is extended as a straight line. Levels have Kumagai and Oba's correction (Phys. Rev. B 89, 195205), and count from that method's own band edges. The ions beyond the cell are added, as a second vibration that a point charge displaces, to the relaxation energies, Huang–Rhys factors, light, barriers and cross-sections. Cross-sections follow Alkauskas, Yan and Van de Walle (Phys. Rev. B 90, 075202), on each method's anharmonic curves. All take HSE06's electron–phonon coupling with the bands within 26 meV of the edge, uncorrected for the cell's charge, and a point charge's Sommerfeld factor at HSE06's harmonic mean mass. That analysis is by our own code. There is no spin–orbit coupling, dispersion term, vibrational entropy or narrowing of the gap by vibrations.", "lab_check": {"result": "This kind missed most of the marks that were set before it was compared with measurements. Only its levels passed. The figures are HSE06's, mostly for Si, Ge and GaN, and no gate oxide or silicon nitride was checked.", "levels": "Passed in HSE06 and DD-r²SCAN, and missed in the other two. 55 of 57 were found, and missed by 0.13 eV on average (10% of the gap), and by up to 0.67. DD-r²SCAN's missed by 0.13, HISS's by 0.18 and r²SCAN's by 0.28. Differences within a host missed by 0.14 eV, which is 90% of their mean size, though those over 0.2 eV had the right sign in 93% of pairs. The only three in oxides (Ga₂O₃ and ZnO) were all about 0.4 eV too shallow (34 to 71% of their depth). HSE06's gaps of GaN and AlN are 8% too narrow, and the other hybrids' 5 to 16% too wide. Oxides' gaps may be further off.", "relaxation_energies": "Missed. 20 were too large by 0.17 eV on average (53% of the measured mean), as an offset and not a factor, and the other hybrids' were larger still. In GaN about 0.07 eV of that comes from how the measured ones are defined. Changes within a host were good to 28%, and those over 0.1 eV had the right sign in 96% of pairs. Ten phonon energies were 37% too low, largely as they leave out the ions beyond the cell.", "light": "Missed. All 16 energies were too low, by 0.45 eV on average (17%; DD-r²SCAN's missed by 12% and HISS's by 11%) and by up to 1.3 in ZnO, though changes over 0.2 eV within a host all had the right sign. Ten widths in GaN were within 11% on average, but their order was unreliable.", "cross_sections": "Missed badly. 30 of 44 got a value. The 16 that release under three times their relaxation energy were off by a median factor of 10, and by up to 10⁵. The other 14 were off by a median factor of about 6,000, and by up to 10¹⁰ or more, nearly all too low, as were all 7 at attractive centres.", "barriers": "Missed. The cross-sections' own had a value for only 11, which missed by 0.02 eV on average, or as much as their size. Of the 16 classical barriers on the curves, 8 were under 0.1 eV, and the rest were 0.12 to 2.3 eV. So a high barrier or a small cross-section here doesn't show that the real capture is slow."}, "known_error": "A random sample, of 69 levels of 25 defects, was repeated in HSE06 in a cell about twice as large, at one k-point. In gaps over 2 eV the levels moved by 0.3% of the gap on average, the relaxation energies by 1.5% of their mean and the barriers by 5% of theirs. In narrower gaps those were 1.3%, 7% and 27%, the last mostly in a few cases. Cross-sections typically moved under twofold, but at worst by over 10⁵ (in Ge). By the later, fuller set of those repeats, about one in nine distances between the minima, and one in seven Huang–Rhys factors, moved by 10% or more. Searching 26 crossings in all coordinates changed their barriers by about 20% of their mean, and lowered 5 by over 0.1 eV. In a small cell, VASP's HSE06 repeated 172 sums of the two relaxation energies to 0.3% of their mean in the wider gaps, and to 0.5% in the narrower. In one more it ended in another electronic state, and was 55% higher. A barrier that rests on an extended curve is rough. Searching 61 defects again, with three times the random moves, found a lower state at 7 of their 183 stable charges (4%).", "definitions": "Q is the mass-weighted distance along the straight line from the higher charge's minimum (x = 0) to the lower's (x = 1). A charge's relaxation energy is its energy at the other's structure above its own minimum. Its phonon energy is from the cell's curvature along Q about that minimum, and its Huang–Rhys factor counts the phonons in its relaxation. A barrier on the curves is the least classical energy at which the two states meet, with the carrier at its band's edge. Tunnelling or a crossing off the line can make a real activation energy far lower, and a repulsive centre's field adds to it. Marcus's is (released − λ)²/4λ, for the mean relaxation energy λ, where the two are within twofold. A capture is inverted if it releases more than the final charge's relaxation energy. Light's energies are vertical ones, between the level and that band's edge. They're given where they lie in the gap and both charges keep the carrier on the defect, and don't show that it glows. A width is at half height, for a Gaussian. It takes one vibration along the line for all those in the cell, and so is narrower than they would give wherever soft and stiff ones both take part. A cross-section is for direct capture by many phonons alone, into one final structure, and is the coefficient over √(3kT/m), with the density-of-states mass. It leaves out capture through excited or hydrogen-like states, other vibrations, Auger capture and light, so a real one can be far larger. The carrier is taken to be in its band, though many oxides trap holes by themselves. A host's atom between the sites, with an empty site beside it, has sometimes just swung aside by about 1 Å, with its bonds whole. A small v is a vacancy.", "notes_with_values_in_HSE06_unless_they_name_another_method": ["In this host HSE06 traps a hole with no defect, about 0.11 eV from its band's edge. So a defect binds one only by as much as its level is deeper than that.", "Some of these results are doubtful; see the notes after them."], "band_gap_eV": {"HSE06": 5.72, "DD-r²SCAN": 6.58, "HISS": 6.58, "r²SCAN": 4.59}, "level_above_valence_band_eV": {"HSE06": 1.17, "DD-r²SCAN": 1.45, "HISS": 1.74, "r²SCAN": 0.18}, "distance_between_the_minima_u½Å": {"HSE06": 5.06, "DD-r²SCAN": 5.08, "HISS": 5.21, "r²SCAN": 5.22}, "longest_move_of_an_atom_Å": {"HSE06": 0.55, "DD-r²SCAN": 0.55, "HISS": 0.59, "r²SCAN": 0.53}, "part_of_each_relaxation_energy_from_ions_beyond_the_cell_eV": 0.28, "states": [{"charge": 0, "net_spin_μB": 0, "structure_in_HSE06": "One O lies between the sites, with 1 O at 1.46 Å, 3 Hf at 2.07 to 2.86 Å and 1 Sr at 2.77 Å. One Sr lies 0.30 Å from a 7-fold site of Hf, with 7 O at 2.25 to 2.77 Å. A 3-fold site of O is empty, 1.03 Å from the O and 1.78 Å from the Sr. Those two atoms are 2.77 Å apart.", "relaxation_is_a_rough_one_from_an_extended_curve_in": "DD-r²SCAN", "relaxation_energy_eV": {"HSE06": 2.05, "DD-r²SCAN": 2.43, "HISS": 2.8, "r²SCAN": 0.85}, "phonon_energy_meV": {"HSE06": 43, "DD-r²SCAN": 43, "HISS": 45, "r²SCAN": 38}, "Huang_Rhys_factor": {"HSE06": 44.0, "DD-r²SCAN": 53.0, "HISS": 59.0, "r²SCAN": 18.0}}, {"charge": -1, "net_spin_μB": 1, "structure_in_HSE06": "One Sr lies on a 7-fold site of Hf, with 7 O at 2.27 to 2.48 Å.", "relaxation_energy_eV": {"HSE06": 4.29, "DD-r²SCAN": 4.4, "HISS": 4.72, "r²SCAN": 3.93}, "phonon_energy_meV": {"HSE06": 30, "DD-r²SCAN": 30, "HISS": 30, "r²SCAN": 26}, "Huang_Rhys_factor": {"HSE06": 140.0, "DD-r²SCAN": 140.0, "HISS": 150.0, "r²SCAN": 140.0}}], "electron_capture": {"reaction": "Sr_Hf(0) + e⁻ → Sr_Hf(-1)", "centre": "neutral", "energy_released_eV": {"HSE06": 4.55, "DD-r²SCAN": 5.13, "HISS": 4.84, "r²SCAN": 4.41}, "barrier_rests_on_an_extended_curve_in": "HSE06, DD-r²SCAN and r²SCAN", "barrier_on_the_curves_eV": {"HSE06": 0.01, "DD-r²SCAN": 0.04, "HISS": 0.0, "r²SCAN": 0.02}, "Marcus's_barrier_eV": {"DD-r²SCAN": 0.21, "HISS": 0.08}, "emitted_light_eV": {"HSE06": 0.26, "DD-r²SCAN": 0.72, "HISS": 0.12, "r²SCAN": 0.47}, "no_cross_section": "No usable electron–phonon coupling was obtained."}, "hole_capture": {"reaction": "Sr_Hf(-1) + h⁺ → Sr_Hf(0)", "centre": "attractive", "energy_released_eV": {"HSE06": 1.17, "DD-r²SCAN": 1.45, "HISS": 1.74, "r²SCAN": 0.18}, "barrier_rests_on_an_extended_curve_in": "r²SCAN", "Marcus's_barrier_eV": {"DD-r²SCAN": 0.28, "HISS": 0.27}, "absorbed_light_that_frees_the_carrier_eV": {"HSE06": 5.46, "DD-r²SCAN": 5.86, "HISS": 6.46, "r²SCAN": 4.11}, "doubts_on_the_cross_section": "The coupling along the line is very weak, as it is where symmetry forbids it, so other vibrations, or a band just past the edge, may carry the capture. An attractive centre often captures much faster through its hydrogen-like states.", "direct_multiphonon_cross_section_at_300_K_cm²": {"HSE06": 1.6e-19, "DD-r²SCAN": 5.4e-18, "HISS": 1.2e-18, "r²SCAN": 6.4e-23}, "its_range_among_the_hybrids_in_decades": 1.5, "in_HSE06": {"coupling_eV_per_u½Å": 0.0029, "coupling_taken_at": "Sr_Hf(0)", "Sommerfeld_factor_at_300_K": 15.0, "coefficient_at_300_K_cm³_per_s": 1.1e-12, "cross_section_cm²": {"150 K": 3.5e-22, "450 K": 2.2e-18}, "its_activation_energy_near_300_K_eV": 0.2}}, "agreement_between_methods": {"the_level_lies": {"in the gap's lower half": "HSE06, DD-r²SCAN, HISS and r²SCAN"}, "the_lower_barrier_on_the_curves_is": {"the electron's": "HSE06, DD-r²SCAN, HISS and r²SCAN"}, "the_electron's_capture_is": {"inverted": "HSE06, DD-r²SCAN, HISS and r²SCAN"}, "the_hole's_capture_is": {"not inverted": "HSE06, DD-r²SCAN, HISS and r²SCAN"}, "range_of_λ_among_the_hybrids_as_percent_of_its_mean": 17}, "atoms_in_HSE06": {"orbital_that_takes_the_carrier": "By Löwdin's projections at x = 0.4 and one k-point, which can make like atoms differ, it has 43% on O2 (mostly p) and 43% on O1 (mostly p), and 2% on the half of the atoms that is furthest from the defect.", "bonds_and_near_distances_that_change_most_Å_from_0_to_-1": ["O2–O1 1.460 → 2.090", "O1–Sr1 2.765 → 2.368", "O2–Hf1 2.675 → 2.417", "Hf3–O1 2.861 → 3.088", "O2–Hf4 2.326 → 2.179", "O12–Hf1 2.002 → 2.108"], "columns": "atom | place at x = 0, in Å from the defect's middle | move to x = 1, in Å | moments at x = 0 and 1, in μB | Bader charges likewise", "nearest_atoms": ["O1 | -1.14 -0.43 -0.32 | 0.45 0.21 0.23 | 0.00 0.53 | -0.76 -1.02", "Sr1 | 1.32 0.65 0.32 | 0.12 0.08 -0.02 | 0.00 0.03 | 1.61 1.60", "O2 | -2.44 -0.53 -0.98 | -0.10 -0.13 0.03 | 0.00 0.37 | -0.76 -1.17", "Hf1 | -1.39 -2.04 0.97 | -0.03 0.15 -0.17 | 0.00 0.00 | 2.74 2.76", "Hf2 | -0.90 0.55 -2.18 | -0.03 -0.07 0.13 | 0.00 0.00 | 2.72 2.74", "O3 | 0.30 2.53 1.04 | 0.03 0.04 -0.01 | 0.00 0.00 | -1.35 -1.34", "O4 | 2.33 -0.78 1.83 | -0.01 0.00 0.00 | 0.00 0.00 | -1.40 -1.40", "O5 | 0.75 1.51 -1.84 | -0.01 0.00 -0.02 | 0.00 0.00 | -1.34 -1.35", "O6 | 2.73 -0.84 -0.97 | 0.03 -0.01 -0.02 | 0.00 0.00 | -1.40 -1.40", "O7 | 2.71 1.95 2.00 | 0.03 0.02 0.02 | 0.00 0.00 | -1.40 -1.40", "O8 | 3.17 2.02 -0.80 | 0.04 0.02 -0.02 | 0.00 0.01 | -1.40 -1.40", "O9 | -2.00 2.02 -0.76 | -0.03 0.00 0.01 | 0.00 0.00 | -1.41 -1.41", "O10 | -0.50 -0.99 2.52 | -0.09 -0.09 0.07 | 0.00 0.01 | -1.38 -1.37", "O11 | -2.92 -0.67 1.70 | -0.02 0.03 0.01 | 0.00 0.00 | -1.42 -1.42", "Hf3 | -3.58 0.92 0.31 | 0.03 -0.05 -0.03 | 0.00 0.00 | 2.76 2.77", "Hf4 | -3.16 -2.24 -2.39 | 0.00 0.03 0.03 | 0.00 0.02 | 2.76 2.76", "O12 | -2.50 -3.37 1.97 | 0.03 0.05 -0.04 | 0.00 0.00 | -1.40 -1.41"]}, "curves_in_HSE06": {"columns": "x | Q in u½Å | the cell's energy in eV above its own minimum, of Sr_Hf(0) | of Sr_Hf(-1). Brackets mark a point that the curve leaves out, as one charge's electrons are changing their state there or before it, and a dash one that wasn't obtained.", "points": ["-0.53 | -2.69 | 2.651 | –", "-0.42 | -2.11 | 1.443 | –", "-0.29 | -1.49 | 0.635 | –", "-0.18 | -0.92 | 0.219 | (4.918)", "0.00 | 0.00 | 0.000 | 4.006", "0.20 | 1.01 | 0.185 | 2.426", "0.40 | 2.03 | 0.616 | 1.246", "0.60 | 3.04 | 1.123 | 0.506", "0.80 | 4.05 | 1.535 | 0.116", "1.00 | 5.06 | (1.770) | 0.000", "1.22 | 6.15 | (1.900) | 0.116", "1.50 | 7.58 | (2.090) | 0.565", "1.81 | 9.14 | – | 1.398", "2.11 | 10.66 | – | 2.728"]}, "host_crystal": {"primitive_cell_Å": ["5.1136 0.0000 -0.0068", "0.0000 5.1816 0.0000", "-0.8647 0.0000 5.2237"], "supercell_matrix": [[-1, 2, -1], [1, 2, 1], [2, -1, -1]], "nearest_image_Å": 12.4, "means_over_directions_in_r²SCAN": {"optical_permittivity": 4.55, "static_permittivity": 17.6, "mean_longitudinal_optical_phonon_meV": 83}, "masses_of_one_band_and_valley_in_HSE06": {"electron": {"density_of_states": 1.6, "harmonic_mean": 1.3}, "hole": {"density_of_states": 3.1, "harmonic_mean": 2.7}}}, "notes_on_the_results": {"notes_with_values_in_HSE06_unless_they_name_another_method": ["This Sr_Hf(0) lies 0.18 eV above the lowest that was found at that charge, and so is metastable. The level between the two charges' lowest states is at 1.35 eV from the valence band's edge.", "At the other charge's structure Sr_Hf(0) has a lower electronic state than the one whose values are given: by 0.76 eV in HSE06 (net spin 2 μB), 0.95 eV in HISS (net spin 2 μB) and 0.46 eV in r²SCAN (net spin 2 μB).", "Sr_Hf(-1) is never the lowest charge (a negative U), by at least 0.12 eV: 0 and -2 are equal at 1.23 eV from the valence band's edge.", "In HSE06 the relaxation energy of Sr_Hf(0) is from a calculated point that the curves leave out, where the carrier has partly spread. The extended curve passes above it, at 2.27 eV, since the spreading lowers that point and the extension can overshoot.", "In r²SCAN the relaxation energy of Sr_Hf(0) is from a calculated point that the curves leave out, where the carrier has partly spread. The extended curve passes above it, at 1.60 eV, since the spreading lowers that point and the extension can overshoot, so the hole's barrier is rough."]}, "run_times": ["HSE06 relaxation and search for lower electronic states in our DFT code, 4 runs (144 atoms): 31 to 62 s each on one H200.", "HSE06 in our DFT code: both charges' relaxations, the points of both curves, and the searches for lower electronic states (144 atoms): 231 s on one H200.", "HSE06 relaxation of the perfect supercell, and band edges in the primitive cell, in our DFT code (144 atoms): 19 s on one H200.", "HSE06 electron–phonon couplings with the band edges in our DFT code (144 atoms): 61 s on one H200.", "DD-r²SCAN in our DFT code: both charges' relaxations, the points of both curves, and the searches for lower electronic states (144 atoms): 339 s on one H200.", "DD-r²SCAN relaxation of the perfect supercell, and band edges in the primitive cell, in our DFT code (144 atoms): 17 s on one H200.", "HISS in our DFT code: both charges' relaxations, the points of both curves, and the searches for lower electronic states (144 atoms): 344 s on one H200.", "HISS relaxation of the perfect supercell, and band edges in the primitive cell, in our DFT code (144 atoms): 49 s on one H200.", "r²SCAN in our DFT code: both charges' relaxations, the points of both curves, and the searches for lower electronic states (144 atoms): 1,588 s on 32 vCPUs (Intel Xeon).", "r²SCAN relaxation of the perfect supercell, and band edges in the primitive cell, in our DFT code (144 atoms): 20 s on 32 vCPUs (AMD EPYC)."]}